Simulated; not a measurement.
{"formula": "BaCu2O3", "space_group": "Cmmm", "property": "refractive index and optical absorption", "method": {"name": "r²SCAN by independent particles, moved to HSE06's gap, without excitons, local fields, phonons or spin–orbit coupling", "program": "dft", "known_error": "We have no test on magnets, and in our tests on 54 other crystals with direct gaps over 1.2 eV, it missed the refractive index measured below the gap by 3% on average."}, "notes": ["The onsets share the error of HSE06's gap. In our tests on nine magnetic oxides of copper, HSE06's gap was always wider than the measured one, by 1.4 eV on average.", "The remaining notes are on the crystal's structure and ground state.", "r²SCAN can choose the wrong magnetic order, or give one to a crystal that really has none."], "caution": "Some of these results are doubtful; see the notes after them.", "values": {"refractive_index_at_long_wavelengths": 2.29, "electronic_permittivity": 5.4, "refractive_index_at_589_nm": 2.47, "refractive_index_at_589_nm_by_polarisation": {"along a": 3.18, "along b": 2.36, "along c": 1.88}, "birefringence_at_long_wavelengths": 0.953, "birefringence_at_589_nm": 1.302, "abbe_number": 8.1, "onset_of_direct_absorption_at_1_per_μm_eV": 3.41, "onset_above_band_gap_eV": 0.54, "onset_of_direct_absorption_at_10_per_μm_eV": 3.46, "direct_absorption_at_589_nm_per_μm": 0, "efficiency_of_an_ideal_solar_cell_0.5_μm_thick_by_direct_absorption_percent": 1.3}, "structure": {"cell": {"a": 3.969, "b": 11.589, "c": 3.894}, "sites": [["Ba", "2a", 0, 0, 0], ["Cu", "4j", 0, 0.3357, 0.5], ["O", "2c", 0.5, 0, 0.5], ["O", "4j", 0, 0.1736, 0.5]], "relaxed_in": "r²SCAN", "starting_structure": "a calculated one, made by putting other elements into a structure from the Materials Project or the Crystallography Open Database and relaxing it with the learned potential PET-OMat"}, "ground_state": {"method": "r²SCAN", "program": "dft", "energy_above_hull_meV_per_atom": 11, "magnetic_order": "antiferromagnetic"}, "notes_on_the_results": {"notes": ["Every transition is moved up by 2.21 eV, which makes the least direct gap 3.41 eV, as in HSE06. The band gap in HSE06 is 2.88 eV, and without phonons nothing is absorbed between the two.", "The transition across r²SCAN's least direct gap is weak: its Kane energy 2|p|²/m is 0.10 eV, as a mean over polarisations (0.02 along a, 0.28 along b and 0.00 along c). The first transition at that point whose mean Kane energy is 1 eV or more lies 0.22 eV higher. But absorption is strong just above that gap, so the transition across the least direct gap doesn't describe the edge.", "Some polarisation reaches 1 per μm at 3.41 eV, and at 3.52 eV all of them do, a spread of 0.10 eV. By axis, it is first reached at 3.41 eV along a, 3.41 eV along b and 3.52 eV along c.", "Up to 10 eV, the mean ε₂, smoothed, has peaks of 19 at 3.6 eV, 3.1 at 5.4 eV and 3.3 at 7.3 eV.", "The mean indices, the absorption, its onsets and the efficiency are from n and k averaged over the three principal polarisations, whose permittivities are the eigenvalues of the complex tensor. The electronic permittivity is the mean of those eigenvalues in the static limit, and so needn't be the mean index squared.", "Sunlight (AM1.5G) offers 2.6 mA/cm² above the band gap of 2.88 eV, of which a film 500 nm thick on a mirror, with no reflection at its front, absorbs 0.6. With only the radiative loss of a perfect absorber with that gap, a film's efficiency would be 1.3%. That counts only direct absorption. With so indirect a gap a real film also absorbs with a phonon's help, as silicon does, and could be far more efficient. That is as uncertain as the absorption near the edge.", "The shift exceeds the gap that it corrects, so the strength of the absorption near the edge is uncertain. Where that absorption is strong, the index is uncertain too, even at long wavelengths. In a magnet one shift for all transitions is crude, and those within an ion's own shell, which colour many such crystals, are missing. Its magnetic order, with its orbitals, has less symmetry than the given structure, and so adds to any difference between polarisations. Domains, or warmth, would average that part out.", "The order of its spins splits polarisations that the given structure makes alike, so the spread of the onsets is unsure, and the birefringence may owe something to that order.", "The remaining notes are on the crystal's structure and ground state.", "Without a U, the gap in r²SCAN of a compound with moments on an open d shell can be several times too narrow."]}, "run_times": {"this_property": ["HSE06 single point with band energies (12 atoms, 45 k-points, bands at 6 k-points, spin-polarised): 2.0 min on 16 vCPUs (AMD EPYC).", "r²SCAN single point with independent-particle optics, 2 runs (12 atoms, 200 k-points, spin-polarised): 73 s (1 k-point for the optics, 27 empty bands) and 12 min (49 empty bands) on 16 vCPUs (Intel Xeon).", "Together these used 4.0 vCPU-hours."]}}